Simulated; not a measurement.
{"formula": "Ta4NbC4", "space_group": "I4/m", "property": "relaxed structure and formation energy", "method": {"name": "r²SCAN", "program": "dft", "known_error": "On alloys and other crystals with few anions or none in our tests, it missed measured formation enthalpies by 0.05 eV per atom and volumes by 1.5% on average. Its competing phases and elements may have used any of our builds. Put on one zero, their energies agreed within 0.13 meV per atom in nine of ten, but about one magnetic run in fifty ended in another state."}, "notes": ["A learned potential took the relaxation's first steps, and DFT finished it. No distortion of lower symmetry was looked for, except any that an order of spins or orbitals brings, so the crystal may be unstable against one.", "The values with spin–orbit coupling rest on a further run, with no atom moved. All the others leave it out.", "The hull is built from a list of measured and predicted phases of these elements, in the same method. Most of those were relaxed by a learned potential and then loosely by DFT, which in a few left the potential's cell as it was.", "In our tests the cohesive energies of 22 transition metals missed by 0.4 eV per atom on average, and a compound carries its elements' errors in proportion.", "The states at the Fermi level are averaged over about 0.1 eV.", "The formation energy is relative to bcc Ta, bcc Nb and graphite.", "Our list of phases has no other structure of this formula, so none was compared."], "values": {"formation_energy_eV_per_atom": -0.702, "energy_above_hull_meV_per_atom": 11, "cohesive_energy_eV_per_atom": 8.34, "band_gap_eV": 0.0, "states_at_fermi_level_per_eV_per_atom": 0.33, "unenhanced_sommerfeld_coefficient_mJ_per_K2_per_mol_of_atoms": 0.79, "density_g_per_cm3": 13.12, "volume_Å3_per_atom": 12.16, "magnetic_order": "none", "formation_energy_with_spin_orbit_eV_per_atom": -0.7, "band_gap_with_spin_orbit_eV": 0.0, "states_at_fermi_level_with_spin_orbit_per_eV_per_atom": 0.34, "dimensions_of_bonding": 3, "is_polar": false, "nearest_neighbours_Å": {"Ta–C": 2.13, "Nb–C": 2.22}, "neighbours": {"Ta": "5 C (1 at 2.13, 1 at 2.19 and 3 at 2.24 Å), 3 Nb (1 at 3.05 and 2 at 3.19 Å) and 9 Ta at 3.09 to 3.22 Å", "Nb": "4 C at 2.22 Å and 12 Ta (4 at 3.05 and 8 at 3.19 Å)", "C": "5 Ta (1 at 2.13, 1 at 2.19 and 3 at 2.24 Å) and 1 Nb at 2.22 Å"}, "lowest_mixture_of_other_formulas": [{"formula": "Ta6C5", "space_group": "P3_112", "share_of_atoms": 0.407, "formation_energy_eV_per_atom": -0.718, "structure_is_by_analogy": true}, {"formula": "Ta4C3", "space_group": "R-3m", "share_of_atoms": 0.389, "formation_energy_eV_per_atom": -0.715, "structure_is_from": "our own calculations"}, {"formula": "Nb6C5", "space_group": "C2/m", "share_of_atoms": 0.204, "formation_energy_eV_per_atom": -0.699, "structure_is_from": "the Materials Project"}], "energy_above_that_mixture_meV_per_atom": 11}, "structure": {"cell": {"a": 6.993, "c": 4.475}, "sites": [["Ta", "8h", 0.1924, 0.3918, 0], ["Nb", "2a", 0, 0, 0], ["C", "8h", 0.0987, 0.6979, 0]], "relaxed_in": "r²SCAN", "before_relaxation": {"source": "a calculated one from the Alexandria database", "space_group": "I4/m", "cell": {"a": 7.029, "c": 4.493}, "sites": [["Ta", "8h", 0.192, 0.3915, 0], ["Nb", "2a", 0, 0, 0], ["C", "8h", 0.0989, 0.6978, 0]]}}, "notes_on_the_results": {"notes": ["Through its 5 C, Ta shares edges with 7 Ta and 1 Nb, and corners with 6 Ta (Ta–C–Ta 93 to 177°) and 3 Nb. Through its 4 C, Nb shares edges with 4 Ta, and corners with 12 Ta.", "The relaxed crystal is itself among the listed phases, one from Alexandria.", "No lower state came from starting with parallel or opposed spins."]}, "run_times": {"relaxation_and_ground_state": ["The learned potential PET-MAD, first guess at the structure, which DFT may not use (9 atoms): 9 s on 4 vCPUs (Intel Xeon).", "r²SCAN single point, 7 runs (9 atoms): from 5 s (320 k-points, light settings) to 16 s (864 k-points) on 4 vCPUs (AMD EPYC), summing to 70 s.", "r²SCAN single point, 3 runs (18 atoms, spin-polarised, light settings): from 8 s (160 k-points) to 17 s (180 k-points) on 16 vCPUs (AMD EPYC), summing to 38 s.", "r²SCAN relaxation (9 atoms, 360 k-points, 6 steps): 9 s on 16 vCPUs (AMD EPYC).", "r²SCAN single point with band energies (9 atoms, 384 k-points, bands at 282 k-points): 9 s on 16 vCPUs (AMD EPYC).", "r²SCAN single point with density of states (9 atoms, 7×7×7 k-mesh, 14×14×14 k-mesh for the density of states): 7 s on 16 vCPUs (AMD EPYC).", "r²SCAN+SOC single point with density of states (9 atoms, 7×7×7 k-mesh, 14×14×14 k-mesh for the density of states): 22 s on 16 vCPUs (AMD EPYC).", "Together these used 28 vCPU-minutes."]}}